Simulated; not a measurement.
{"formula": "PbPdO2", "space_group": "Imma", "property": "phonon spectrum", "method": {"name": "harmonic phonons by finite displacements in r²SCAN", "program": "The DFT code for the forces and phonopy 4.13 for the interpolation, with our own scripts for the force constants and sums", "known_error": "In our tests on crystals that r²SCAN makes metals without moments, the entropy at 298 K was typically 2% from the measured one and at worst 13% too low (13 crystals), the highest optical frequency at Γ, without any longitudinal shift, typically 4% and at worst 14% (14), and the zone's boundary wasn't tested."}, "notes": ["The force constants are from frozen waves at 12 distinct wavevectors, on a superlattice that is at least 10 Å across.", "The electrons are smeared by 0.15 eV, which weakens any anomaly that comes from the Fermi surface.", "The sums over the modes are given whether or not the crystal survives to each temperature, and leave out anharmonicity, thermal expansion and the electrons' part.", "The k-points can move a metal's low modes far: in our tests a denser mesh raised one by half in one metal, and made a large imaginary one real in another.", "An instability that the Fermi surface causes between the calculated wavevectors could be missed, as could a weak one to a uniform strain.", "The Debye temperature is that of a Debye spectrum with the same mean frequency, and can lie far from the usual one, which rests on the sound waves.", "Wavevectors q are in the reciprocal axes of the conventional cell. After ≡ comes the shortest equivalent one.", "The vibrations are calculated without spin–orbit coupling, which can shift them with such heavy atoms."], "caution": "Some of these results are doubtful; see the notes after them.", "values": {"has_imaginary_modes": false, "highest_frequency_cm-1": 579, "optical_frequencies_at_gamma_cm-1": [68, 91, 109, 115, 123, 126, 168, 224, 242, 301, 351, 375, 406, 423, 445, 456, 468, 499, 528, 546, 553], "frequencies_at_zone_boundary_cm-1": {"q = (0, 0, 1) ≡ (0, 1, 0)": [33, 42, 53, 77, 99, 106, 107, 109, 148, 148, 228, 244, 248, 350, 396, 415, 422, 429, 472, 505, 522, 529, 530, 572], "q = (0, 1/2, 1/2)": [39, 63, 67, 89, 92, 102, 131, 136, 155, 158, 174, 185, 319, 358, 375, 401, 421, 424, 461, 470, 519, 528, 558, 564], "q = (1/2, 1/2, 0)": [51, 51, 79, 79, 100, 100, 126, 126, 173, 173, 181, 181, 373, 373, 386, 386, 407, 407, 458, 458, 523, 523, 561, 561], "q = (1/2, 0, 1/2)": [56, 57, 62, 76, 100, 116, 121, 129, 137, 161, 211, 212, 344, 346, 380, 405, 412, 442, 450, 499, 528, 530, 535, 541]}, "dispersion_cm-1": {"(ζ, 0, 0)": {"ζ = 0": [0, 0, 0, 68, 91, 109, 115, 123, 126, 168, 224, 242, 301, 351, 375, 406, 423, 445, 456, 468, 499, 528, 546, 553], "ζ = 1/4*": [3, 35, 65, 71, 107, 114, 117, 121, 127, 171, 202, 225, 327, 369, 375, 408, 414, 440, 448, 452, 507, 541, 545, 554], "ζ = 1/2": [28, 62, 80, 86, 89, 106, 120, 131, 159, 181, 182, 183, 371, 373, 378, 393, 407, 409, 457, 459, 519, 529, 550, 573], "ζ = 3/4*": [41, 53, 81, 83, 95, 106, 113, 125, 141, 141, 207, 228, 302, 364, 388, 407, 413, 418, 467, 504, 515, 527, 533, 578], "ζ = 1": [33, 42, 53, 77, 99, 106, 107, 109, 148, 148, 228, 244, 248, 350, 396, 415, 422, 429, 472, 505, 522, 529, 530, 572]}, "(0, ζ, 0)": {"ζ = 0": [0, 0, 0, 68, 91, 109, 115, 123, 126, 168, 224, 242, 301, 351, 375, 406, 423, 445, 456, 468, 499, 528, 546, 553], "ζ = 1/4*": [6, 16, 34, 68, 88, 109, 114, 125, 137, 165, 226, 243, 288, 363, 377, 389, 439, 445, 445, 493, 500, 528, 542, 558], "ζ = 1/2": [14, 30, 65, 68, 78, 108, 110, 122, 153, 158, 228, 245, 267, 369, 380, 386, 438, 441, 457, 501, 523, 526, 536, 565], "ζ = 3/4*": [25, 39, 63, 73, 90, 103, 107, 117, 151, 153, 228, 247, 250, 355, 392, 401, 432, 433, 468, 504, 524, 531, 532, 570], "ζ = 1": [33, 42, 53, 77, 99, 106, 107, 109, 148, 148, 228, 244, 248, 350, 396, 415, 422, 429, 472, 505, 522, 529, 530, 572]}, "(0, 0, ζ)": {"ζ = 0": [0, 0, 0, 68, 91, 109, 115, 123, 126, 168, 224, 242, 301, 351, 375, 406, 423, 445, 456, 468, 499, 528, 546, 553], "ζ = 1/4*": [36, 38, 53, 68, 103, 117, 117, 124, 125, 177, 202, 211, 322, 345, 383, 407, 409, 449, 452, 474, 508, 531, 555, 562], "ζ = 1/2": [47, 65, 69, 72, 92, 112, 129, 137, 149, 163, 167, 189, 320, 356, 377, 401, 421, 424, 459, 472, 519, 527, 559, 564], "ζ = 3/4*": [45, 53, 75, 81, 85, 98, 111, 118, 144, 160, 212, 215, 278, 354, 387, 406, 413, 430, 453, 508, 515, 523, 550, 569], "ζ = 1": [33, 42, 53, 77, 99, 106, 107, 109, 148, 148, 228, 244, 248, 350, 396, 415, 422, 429, 472, 505, 522, 529, 530, 572]}}, "density_of_states": {"bin_width_cm-1": 40, "percent_of_modes": [2, 14, 12, 11, 6, 5, 0, 1, 4, 9, 10, 6, 6, 11, 2]}, "mean_frequency_cm-1": 284, "mean_frequency_by_element_cm-1": {"Pb": 91, "Pd": 188, "O": 428}, "debye_temperature_of_the_mean_frequency_K": 544, "widest_gap_cm-1": 0, "zero_point_energy_meV_per_atom": 52.8, "vibrational_free_energy_meV_per_atom": {"50 K": 52, "100 K": 49, "200 K": 34, "298 K": 11, "600 K": -99, "1000 K": -301}, "vibrational_entropy_J_per_K_mol_atoms": {"50 K": 3.5, "100 K": 9.2, "200 K": 18.9, "298 K": 26.5, "600 K": 42.1, "1000 K": 54.5}, "isochoric_heat_capacity_J_per_K_mol_atoms": {"50 K": 5.8, "100 K": 10.7, "200 K": 17.3, "298 K": 20.6, "600 K": 23.7, "1000 K": 24.5}, "isochoric_specific_heat_at_298_K_J_per_g_K": 0.238, "mean_on_site_force_constant_N_per_m": {"Pb": 133, "Pd": 307, "O": 184}, "rms_displacement_along_one_axis_at_298_K_Å": null, "rms_displacement_along_one_axis_at_0_K_Å": null, "rms_displacement_by_axis_at_298_K_Å": null}, "structure": {"cell": {"a": 5.465, "b": 9.458, "c": 4.711}, "sites": [["Pb", "4e", 0, 0.25, 0.4778], ["Pd", "4a", 0, 0, 0], ["O", "8g", 0.25, 0.5998, 0.25]], "relaxed_in": "r²SCAN", "starting_structure": "a measured one from the Crystallography Open Database"}, "ground_state": {"method": "r²SCAN", "program": "dft", "energy_above_hull_meV_per_atom": 0, "magnetic_order": "none"}, "notes_on_the_results": {"notes": ["No mode is imaginary at the wavevectors that were calculated. Between them the interpolation dips to 5i cm⁻¹ in a few modes, which is probably its own error.", "The zone's boundary is listed only where a wave doubles the cell. The softest mode there has 93% of its kinetic energy on Pb, and moves the atoms mostly along a. Pb moves furthest.", "The spectrum has no gap wider than 6 cm⁻¹.", "The displacements are unsettled and may be far off, and the sums at 50 to 200 K are less sure than the rest, since they rest on the longest waves, which the interpolation makes too soft.", "It's calculated as a metal, without LO–TO splitting, so if the real crystal has a gap, the top of each band of modes may be too low.", "The dispersion's lines are in the reciprocal axes of the conventional cell, and run from Γ up to the wave that doubles the primitive cell. A point with * is interpolated, which is least sure for the lowest branches, and can make a real mode imaginary. Here the interpolation may well make the lowest modes too soft.", "The remaining notes are on the crystal's structure and ground state.", "The ground state's bands, in r²SCAN, touch or overlap only slightly, and that functional can close a real gap."]}, "run_times": {"this_property": ["r²SCAN single point, 78 runs: from 13 s (8 atoms, 768 k-points) to 4.4 min (32 atoms, 192 k-points) on 16 vCPUs, summing to 2.3 h.", "phonopy, phonon spectrum and thermal properties from given force constants (8 atoms): 3 s on 4 vCPUs (AMD EPYC).", "phonopy, phonon density of states from given force constants (8 atoms): 3 s on 4 vCPUs (AMD EPYC).", "phonopy, phonon dispersion from given force constants (8 atoms): 2 s on 4 vCPUs (AMD EPYC).", "Together these used 36 vCPU-hours."]}}